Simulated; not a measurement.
{"formula": "Pd3In", "space_group": "Pm-3m", "property": "electric field gradients and quadrupole couplings", "method": {"name": "r²SCAN", "program": "dft", "known_error": "In our tests on 74 crystals, 83 quadrupole couplings of various elements lay typically 10% from the measured ones, and within 25% four times in five, though small ones can be far off."}, "notes": ["The gradients are for atoms at rest. Vzz is the tensor's principal value of largest size.", "Spin–orbit coupling is left out, which can move the gradients at and beside In. In our tests it moved some heavy elements' by next to nothing, and Bi's in Bi₂Se₃ by over half.", "The remaining notes are on the crystal's structure and ground state.", "A real form can lie above another if it is made at high pressure or temperature. DFT can also misrank two forms, as r²SCAN puts rutile above anatase, and hcp Co above bcc."], "caution": "The crystal's structure or ground state is in some doubt; see the notes after the results.", "values": {"sites": {"Pd": {"Vzz_1e21_V_per_m2": null}, "In": {"Vzz_1e21_V_per_m2": 0.0}}}, "structure": {"cell": {"a": 3.999}, "sites": [["Pd", "3c", 0, 0.5, 0.5], ["In", "1a", 0, 0, 0]], "relaxed_in": "r²SCAN", "starting_structure": "a calculated one from the Materials Project"}, "ground_state": {"method": "r²SCAN", "program": "dft", "energy_above_hull_meV_per_atom": 30, "magnetic_order": "none"}, "notes_on_the_results": {"notes": ["In 10²¹ V/m², Vzz comes out as −4.42 (asymmetry 0.00) at Pd. That isn't given as a value, since it's what is left of large parts that cancel, on which our codes have disagreed.", "The remaining notes are on the crystal's structure and ground state.", "The crystal lies 30 meV per atom above another structure of this formula, one from the Materials Project in space group I4/mmm."]}, "run_times": {"this_property": ["r²SCAN single point with electric field gradients, 2 runs (4 atoms): 18 s (6,912 k-points) and 46 s (16,384 k-points) on 4 vCPUs (Intel Xeon)."]}}